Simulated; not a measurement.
{"material": "amorphous SiO₂/largely crystalline HfO₂ with an oxide layer of Tm", "family": "dipole layers between amorphous silica and largely crystalline hafnia", "design": {"dopant": "Tm", "codopant": null, "share": 50}, "added_cations_1e14_per_cm2": {"Tm": 7.26}, "method": "Learned potentials made this structure. NEP89 quenched the two films, and PET-MAD relaxed them, and then, with every mass set to 25 u, melted the middle of the stack at 5000 K, held it at 3200 K for 4.5 ps, cooled it to 1400 K in 9 ps and then to 100 K, and relaxed it. r²SCAN in our DFT code at 500 eV (PAW, Γ point, dipole correction) then relaxed it for up to 12 steps, towards 0.12 eV/Å. Atoms tagged 0 stayed where the potentials put them, and those tagged 2 moved as one body. The undoped stacks' and crystalline oxides' values were calculated beforehand in our DFT code, with the same PAW files. A threshold shift is the vacuum step of a blank, which is the same stack with a layer of HfO₂, less this stack's. The learned potential is poor for open 4f shells, so it melted Lu in place of Tm, and only the DFT relaxation tells the two apart. There Tm is trivalent, with its 4f electrons held in the core, so their levels are left out of the gap.", "check_against_measurements": "This method missed its check: for six elements, differences between mean shifts were 0.32 V off, where 0.25 was allowed and predicting no change gives 0.44. That supports a large change's direction, and not its size. The other quantities are unchecked. No measured shift was compared for Tm.", "limits": "There is no silicon channel, gate metal or fixed charge, and the layer was put at the interface by hand. The potentials have no explicit long-range electrostatics. PET-MAD's energies favour large dipoles more than r²SCAN's do, so it probably exaggerates differences between layers. The slab's free faces can set its gap. The melt's height is fixed by an assumed volume for each oxide, which the added thickness mostly repeats.", "note": "This is one small glass. Its step scatters from glass to glass by 0.6 to 1.2 V, depending on the layer, so only the mean of many is a prediction. A state's shares are as our DFT code divides it among the atoms, and another division would give other shares.", "caution": "Some of these results are doubtful; see the notes after them.", "zero_of_the_shifts": "The blank only adds HfO₂ to HfO₂, which should shift nothing, yet its vacuum step lies 0.26 ± 0.05 V from that of the stack with no layer, for an unknown cause. So the zero of these shifts is unsure by about that much, and those from the blank were mostly more negative than the measured ones.", "threshold_shift_of_all_cells_V": {"mean": -0.266, "standard_error": 0.083, "cells": 126, "mean_from_the_stack_with_no_layer": -0.01}, "r2SCAN": {"vacuum_step_hafnia_less_silica_eV": -0.758, "slab_gap_eV": 4.0, "highest_filled_state_shares": {"Si": 0.0, "O": 0.96, "Hf": 0.04, "Tm": 0.0}, "lowest_empty_state_shares": {"Si": 0.0, "O": 0.41, "Hf": 0.58, "Tm": 0.01}, "threshold_shift_V": -0.094, "largest_force_left_eV_per_angstrom": 0.097, "dopants": {"Tm": {"effective_coordination_number": 5.06, "oxygen_bond_angstrom": 2.19, "share_of_its_oxygens_on_Si": 0.5, "share_of_its_oxygens_on_Hf": 0.54}}, "Si_O_Si_bridges": 39, "oxygens_on_one_Si": 18, "O_O_bonds": 0}, "structure_from_the_learned_potentials": {"cell_angstrom": [10.5, 10.5, 29.0], "elements": "Si O Si O O O O O O Si O O O O Si Si O Si O Si O O O O Si O Si Si O O Si O O Si Si Si O O O Si O Si O O O Si Si Si Si O O O O O O O O O O O Si Si O O Si O O Si O O O O O O O Hf Hf O O Hf O O O Hf O O Hf O Hf O O Hf O Hf O O Hf Hf O O Hf O O Hf O O O O Hf Hf Hf O O O O O Hf O Hf O O O O O O O O Hf Hf O O O Hf Hf Hf O O O O O O Hf Hf O Tm O O O O O Tm O Tm O O Tm O Tm Tm Tm Tm O O O", "tags": "00010100001101010001111001111001111101100101001000011001000111011110001111212111112121212121211111221211212122221112212222211211122122121222122211111111111111111111", "positions_angstrom": [[9.522, 5.212, 6.317], [1.116, 10.161, 7.527], [8.882, 2.516, 6.31], [1.196, 0.215, 12.146], [2.77, 6.05, 5.484], [8.775, 0.94, 13.135], [8.828, 3.955, 5.533], [6.67, 3.954, 8.883], [2.35, 8.626, 5.602], [1.227, 9.735, 5.938], [6.392, 0.785, 15.725], [7.963, 6.36, 12.995], [7.623, 1.512, 6.043], [4.52, 8.208, 10.02], [9.323, 7.994, 6.257], [3.422, 4.556, 9.033], [2.025, 3.406, 5.222], [4.542, 7.228, 8.768], [2.175, 1.933, 7.273], [2.553, 0.386, 11.316], [8.76, 1.259, 10.228], [0.587, 1.885, 9.248], [3.453, 9.647, 11.832], [5.944, 7.46, 7.949], [6.15, 8.318, 6.569], [3.369, 1.725, 11.687], [8.444, 7.671, 13.833], [9.942, 7.711, 9.382], [2.527, 0.327, 9.657], [8.635, 5.38, 7.684], [1.447, 2.0, 5.815], [5.594, 1.054, 12.988], [5.902, 2.296, 10.846], [6.7, 2.316, 16.159], [9.511, 2.434, 13.186], [9.926, 2.349, 10.242], [1.71, 0.561, 5.095], [4.144, 3.146, 9.274], [7.214, 9.87, 10.718], [3.375, 7.465, 6.053], [9.518, 6.581, 5.474], [4.838, 2.245, 12.146], [7.717, 8.217, 6.149], [4.5, 5.722, 9.317], [3.365, 7.484, 7.678], [2.111, 4.739, 6.198], [1.663, 6.263, 10.784], [8.258, 4.146, 8.66], [6.875, 0.624, 7.209], [3.033, 4.495, 7.494], [9.944, 7.774, 7.763], [1.558, 0.544, 15.86], [10.344, 2.674, 11.772], [5.924, 9.937, 6.661], [8.842, 2.826, 7.908], [9.618, 9.25, 9.84], [4.935, 7.755, 5.598], [0.576, 4.932, 6.697], [10.242, 9.147, 5.568], [0.996, 7.342, 9.793], [8.388, 10.274, 9.669], [5.694, 2.694, 9.297], [5.98, 1.523, 8.201], [8.99, 6.652, 10.103], [4.012, 8.187, 11.544], [9.166, 3.869, 10.003], [5.1, 7.933, 12.672], [1.67, 0.915, 8.425], [10.326, 1.927, 5.938], [8.086, 10.448, 8.054], [2.173, 4.928, 10.005], [2.802, 7.061, 11.664], [9.992, 1.634, 17.907], [5.815, 3.412, 15.419], [1.463, 4.663, 23.901], [7.117, 10.426, 12.613], [8.468, 6.108, 22.371], [6.528, 10.296, 18.624], [5.768, 5.916, 14.965], [6.805, 8.902, 20.027], [1.264, 8.671, 15.043], [1.443, 0.778, 20.162], [6.712, 2.272, 21.895], [2.08, 9.338, 16.693], [1.457, 2.22, 23.838], [3.314, 6.586, 14.518], [3.212, 3.516, 23.477], [10.239, 6.805, 17.885], [6.713, 3.522, 23.481], [1.511, 6.212, 20.202], [4.966, 9.914, 23.897], [6.654, 1.77, 19.693], [10.21, 7.515, 21.88], [5.017, 7.69, 14.662], [6.656, 7.453, 18.808], [7.284, 8.847, 13.8], [10.172, 0.302, 19.286], [5.445, 9.993, 16.874], [6.716, 10.242, 22.084], [8.469, 9.92, 23.895], [1.298, 5.659, 16.853], [3.216, 4.986, 22.085], [0.465, 9.422, 18.048], [3.282, 7.13, 19.681], [10.213, 10.242, 22.074], [4.878, 1.027, 20.292], [3.211, 2.265, 21.889], [0.529, 5.785, 15.112], [4.966, 0.857, 22.375], [10.216, 8.769, 23.463], [1.464, 0.854, 22.363], [10.205, 2.269, 21.884], [8.497, 6.944, 15.294], [1.951, 8.703, 19.91], [7.492, 3.614, 19.711], [8.464, 2.227, 23.847], [4.966, 6.105, 22.374], [8.211, 2.952, 15.958], [3.218, 8.768, 23.467], [6.726, 7.52, 21.889], [3.22, 7.514, 21.885], [3.218, 10.238, 22.077], [4.96, 4.666, 23.905], [3.561, 10.402, 17.872], [0.213, 4.154, 17.517], [1.466, 7.472, 23.833], [4.929, 5.929, 20.188], [3.241, 10.314, 19.826], [6.883, 5.522, 19.555], [8.476, 7.476, 23.846], [6.715, 4.993, 22.092], [6.511, 2.33, 17.78], [8.464, 0.861, 22.369], [1.465, 6.1, 22.367], [0.081, 7.635, 19.638], [4.959, 2.223, 23.851], [8.913, 8.924, 19.608], [4.971, 7.473, 23.844], [8.466, 4.671, 23.902], [10.215, 4.987, 22.081], [8.565, 6.237, 20.269], [6.721, 8.77, 23.473], [10.212, 3.516, 23.473], [1.467, 9.914, 23.888], [4.123, 4.519, 14.731], [0.677, 5.807, 11.982], [7.604, 5.343, 17.593], [8.55, 3.728, 13.249], [8.364, 0.897, 20.232], [2.496, 4.053, 16.139], [1.341, 7.041, 13.749], [4.599, 3.626, 12.893], [0.365, 10.361, 13.991], [4.633, 8.767, 19.973], [3.969, 9.149, 15.685], [8.182, 7.394, 17.281], [9.831, 8.361, 13.363], [8.798, 3.498, 17.959], [7.584, 4.891, 14.888], [9.173, 5.301, 11.696], [0.942, 2.51, 16.277], [2.631, 7.123, 17.715], [0.084, 2.179, 14.355], [6.34, 8.37, 16.308]]}, "structure_after_r2SCAN": {"cell_angstrom": [10.5, 10.5, 29.0], "elements": "Si O Si O O O O O O Si O O O O Si Si O Si O Si O O O O Si O Si Si O O Si O O Si Si Si O O O Si O Si O O O Si Si Si Si O O O O O O O O O O O Si Si O O Si O O Si O O O O O O O Hf Hf O O Hf O O O Hf O O Hf O Hf O O Hf O Hf O O Hf Hf O O Hf O O Hf O O O O Hf Hf Hf O O O O O Hf O Hf O O O O O O O O Hf Hf O O O Hf Hf Hf O O O O O O Hf Hf O Tm O O O O O Tm O Tm O O Tm O Tm Tm Tm Tm O O O", "tags": "00010100001101010001111001111001111101100101001000011001000111011110001111212111112121212121211111221211212122221112212222211211122122121222122211111111111111111111", "positions_angstrom": [[9.522, 5.212, 6.317], [1.116, 10.161, 7.527], [8.882, 2.516, 6.31], [1.22, 0.366, 12.047], [2.77, 6.05, 5.484], [8.935, 1.014, 13.163], [8.828, 3.955, 5.533], [6.67, 3.954, 8.883], [2.35, 8.626, 5.602], [1.227, 9.735, 5.938], [6.89, 0.844, 15.648], [8.304, 6.414, 13.148], [7.623, 1.512, 6.043], [4.544, 8.237, 9.999], [9.323, 7.994, 6.257], [3.426, 4.55, 9.035], [2.025, 3.406, 5.222], [4.542, 7.228, 8.768], [2.175, 1.933, 7.273], [2.61, 0.391, 11.271], [8.813, 1.262, 10.246], [0.612, 1.902, 9.246], [3.362, 9.574, 11.845], [5.944, 7.46, 7.949], [6.15, 8.318, 6.569], [3.515, 1.663, 11.664], [8.717, 7.782, 13.909], [10.01, 7.727, 9.388], [2.584, 0.339, 9.618], [8.635, 5.38, 7.684], [1.447, 2.0, 5.815], [5.728, 0.968, 12.962], [5.987, 2.297, 10.836], [7.159, 2.364, 16.169], [9.7, 2.482, 13.227], [9.962, 2.372, 10.249], [1.71, 0.561, 5.095], [4.16, 3.149, 9.29], [7.31, 9.86, 10.748], [3.375, 7.465, 6.053], [9.518, 6.581, 5.474], [4.967, 2.176, 12.156], [7.717, 8.217, 6.149], [4.495, 5.727, 9.32], [3.365, 7.484, 7.678], [2.111, 4.739, 6.198], [1.727, 6.278, 10.794], [8.258, 4.146, 8.66], [6.875, 0.624, 7.209], [3.033, 4.495, 7.494], [9.944, 7.774, 7.763], [1.906, 0.626, 15.812], [10.402, 2.786, 11.751], [5.924, 9.937, 6.661], [8.842, 2.826, 7.908], [9.697, 9.279, 9.808], [4.935, 7.755, 5.598], [0.576, 4.932, 6.697], [10.242, 9.147, 5.568], [1.076, 7.369, 9.796], [8.443, 10.279, 9.665], [5.708, 2.691, 9.3], [5.98, 1.523, 8.201], [9.09, 6.665, 10.139], [4.087, 8.19, 11.54], [9.176, 3.872, 9.988], [5.223, 7.997, 12.632], [1.67, 0.915, 8.425], [10.326, 1.927, 5.938], [8.086, 10.448, 8.054], [2.172, 4.921, 10.003], [2.936, 6.993, 11.658], [10.394, 1.66, 17.908], [6.281, 3.492, 15.453], [1.86, 4.634, 23.892], [7.32, 10.442, 12.64], [8.866, 6.078, 22.362], [6.916, 10.28, 18.599], [6.138, 6.0, 14.962], [7.144, 8.913, 20.031], [1.649, 8.737, 14.968], [1.83, 0.761, 20.148], [7.109, 2.243, 21.886], [2.482, 9.443, 16.605], [1.854, 2.19, 23.829], [3.634, 6.617, 14.557], [3.609, 3.486, 23.468], [10.691, 6.822, 17.919], [7.11, 3.493, 23.472], [1.924, 6.196, 20.199], [5.364, 9.884, 23.888], [7.046, 1.744, 19.675], [10.607, 7.486, 21.871], [5.34, 7.752, 14.642], [7.023, 7.442, 18.838], [7.435, 8.834, 13.806], [10.575, 0.299, 19.242], [5.85, 10.091, 16.824], [7.114, 10.213, 22.075], [8.866, 9.89, 23.886], [1.731, 5.675, 16.905], [3.614, 4.957, 22.076], [0.903, 9.467, 18.001], [3.696, 7.117, 19.678], [10.61, 10.212, 22.065], [5.282, 0.996, 20.284], [3.608, 2.236, 21.88], [0.84, 5.771, 15.204], [5.364, 0.827, 22.366], [10.613, 8.739, 23.454], [1.861, 0.824, 22.354], [10.602, 2.24, 21.875], [8.876, 7.169, 15.399], [2.355, 8.689, 19.902], [7.848, 3.603, 19.701], [8.862, 2.198, 23.838], [5.364, 6.075, 22.365], [8.675, 3.01, 16.066], [3.615, 8.738, 23.458], [7.124, 7.491, 21.88], [3.617, 7.484, 21.876], [3.615, 10.209, 22.068], [5.358, 4.636, 23.896], [3.964, 10.412, 17.859], [0.708, 4.167, 17.634], [1.863, 7.442, 23.824], [5.316, 5.9, 20.187], [3.627, 10.324, 19.806], [7.256, 5.515, 19.544], [8.873, 7.447, 23.837], [7.112, 4.963, 22.083], [6.851, 2.302, 17.769], [8.861, 0.831, 22.36], [1.862, 6.07, 22.358], [0.527, 7.645, 19.663], [5.356, 2.193, 23.842], [9.291, 8.873, 19.487], [5.368, 7.443, 23.835], [8.863, 4.641, 23.893], [10.612, 4.957, 22.072], [8.946, 6.182, 20.252], [7.118, 8.74, 23.464], [10.609, 3.487, 23.464], [1.864, 9.884, 23.879], [4.526, 4.55, 14.769], [0.76, 5.867, 12.019], [8.062, 5.39, 17.574], [8.774, 3.787, 13.39], [8.756, 0.856, 20.211], [2.889, 4.073, 16.131], [1.628, 7.012, 13.796], [4.761, 3.531, 12.955], [0.63, 10.416, 13.974], [5.021, 8.768, 19.986], [4.355, 9.286, 15.602], [8.638, 7.511, 17.424], [10.054, 8.53, 13.406], [9.27, 3.564, 18.062], [7.998, 5.037, 15.102], [9.273, 5.277, 11.735], [1.272, 2.587, 16.223], [3.09, 7.105, 17.722], [0.355, 2.198, 14.307], [6.656, 8.424, 16.369]]}, "notes_on_the_results": {"known_limit": "Where our DFT code holds a lanthanide's 4f shell in the core, it uses pslibrary's PAW files with an added f projector. That projector was set by agreement with VASP, so a repeat in VASP isn't wholly independent. "}, "run_times": ["melt and quench of 2 cells with the learned potential PET-MAD, 64 runs (164 atoms): 2,026 to 4,630 s each on 4 vCPUs (AMD EPYC, Intel Xeon).", "r²SCAN relaxation in our DFT code, 127 runs (164 atoms): 117 to 1,345 s each on 16 vCPUs (AMD EPYC, Intel Xeon).", "HSE06 single point in our DFT code, 4 runs (164 atoms): 503 to 930 s each on 16 vCPUs (AMD EPYC, Intel Xeon)."]}